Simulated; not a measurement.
{"formula": "BaMgSn", "space_group": "Pnma", "property": "electric field gradients and quadrupole couplings", "method": {"name": "r²SCAN", "program": "dft", "known_error": "In our tests on 74 crystals, 83 quadrupole couplings of various elements lay typically 10% from the measured ones, and within 25% four times in five, though small ones can be far off."}, "notes": ["The gradients are for atoms at rest. Vzz is the tensor's principal value of largest size. A coupling is the size of eQVzz/h, for the isotope's tabulated quadrupole moment Q (Stone, IAEA, INDC(NDS)-0833, 2021).", "Spin–orbit coupling is left out, which can move the gradients at and beside Sn. In our tests it moved some heavy elements' by next to nothing, and Bi's in Bi₂Se₃ by over half.", "The remaining notes are on the crystal's structure and ground state.", "The ground state's two gaps alone don't show whether spin–orbit coupling has inverted the bands.", "With spin–orbit coupling a gap in r²SCAN is usually too narrow, unless the bands are inverted, so it needn't be nearer the real one than the gap without."], "caution": "Some of these results are doubtful; see the notes after them.", "values": {"sites": {"Ba": {"Vzz_1e21_V_per_m2": 6.47, "asymmetry": 0.15, "isotope": "137Ba", "quadrupole_coupling_size_MHz": 36.9, "highest_NQR_line_MHz": 18.5}, "Mg": {"Vzz_1e21_V_per_m2": 0.37, "asymmetry": 0.09, "Vzz_axis": "at 78° to its shortest bond (to Sn)", "isotope": "25Mg", "quadrupole_coupling_size_MHz": 1.77, "highest_NQR_line_MHz": 0.529}, "Sn": {"Vzz_1e21_V_per_m2": 6.41, "asymmetry": 0.9}}}, "structure": {"cell": {"a": 8.607, "b": 5.102, "c": 8.881}, "sites": [["Ba", "4c", 0.0056, 0.25, 0.1912], ["Mg", "4c", 0.1513, 0.25, 0.5733], ["Sn", "4c", 0.2937, 0.25, 0.898]], "relaxed_in": "r²SCAN", "starting_structure": "a calculated one from the Open Quantum Materials Database"}, "ground_state": {"method": "r²SCAN", "program": "dft", "energy_above_hull_meV_per_atom": 27, "magnetic_order": "none"}, "notes_on_the_results": {"notes": ["Among the atoms of Mg, Vzz lies along 2 different directions.", "Where the asymmetry is near 1, Vzz's sign and axis say little.", "The remaining notes are on the crystal's structure and ground state.", "The crystal lies 27 meV per atom above another structure of this formula, in space group P4/nmm.", "In r²SCAN, a gap as narrow as this crystal's is often half the real one, or less."]}, "run_times": {"this_property": ["r²SCAN single point with electric field gradients (12 atoms, 90 k-points): 15 s on 4 vCPUs (AMD EPYC)."]}}